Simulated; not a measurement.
{"formula": "MgCd2ZnO4", "space_group": "Imma", "property": "point defect", "of": {"defect": "Li on Mg's site"}, "method": {"name": "r²SCAN supercell at one k-point, searched from several starting structures in PBEsol, relaxed in VASP, given its energies by single points in our DFT code, corrected for its size, and set against HSE06's band edges", "program": "VASP 6.6.1 for the supercells' structures, with our DFT code for their energies, our DFT code for the band edges and the permittivity, and pydefect 0.10.1 for the correction", "known_error": "Twenty-four acceptors' levels were 0.26 eV from measured ones on average, and mostly too deep; formation energies were 0.5 eV off for Schottky and Frenkel pairs, nearly all in halides, and a like calculation of neutral oxygen vacancies was 0.8 eV off. All those tests but the oxygen vacancies' had VASP's energies for the supercells, and not our DFT code's. The cells weren't relaxed again in our DFT code, which would usually change the energies only slightly."}, "notes": ["Charges from +1 to −1 were calculated, in a supercell of 96 atoms whose images lie 11.0 Å apart. There, at one mean-value k-point, away from Γ, VASP relaxed nine defect structures with PBEsol, and then, with r²SCAN, the best at each charge that the defect held. A relaxation stops, often at its first step in the second functional, once it is predicted to gain under 4 meV more in the first or 8 meV in the second, and that gain is counted. One that runs out of steps may have up to 50 meV left. The size correction (after Kumagai and Oba) uses a static permittivity of 17.7 to 18.5 by axis.", "This Li has no valence electron left to give once the defect's charge is −1, so at +1 the further holes are on the host's atoms. Only the nearest neighbours are listed, so longer bonds may be left out.", "The remaining notes are on the crystal's structure and ground state.", "The gap of an oxide of Zn, Cd, In or tetravalent Sn in r²SCAN is often half the real one."], "caution": "Some of these results are doubtful; see the notes after them.", "structure": {"cell": {"a": 6.327, "b": 6.345, "c": 8.975}, "sites": [["Mg", "4c", 0.25, 0.25, 0.25], ["Cd", "4a", 0, 0, 0], ["Cd", "4d", 0.25, 0.25, 0.75], ["Zn", "4b", 0, 0, 0.5], ["O", "8h", 0, 0.0206, 0.2577], ["O", "8i", 0.2314, 0.25, 0.4894]], "relaxed_in": "r²SCAN", "starting_structure": "a calculated one from the Alexandria database"}, "values": {"host_band_gap_eV": 1.92, "stable_charges": null, "transition_levels": [{"charges": "+1/0", "above_valence_band_eV": null, "below_conduction_band_eV": null}, {"charges": "0/-1", "above_valence_band_eV": null, "below_conduction_band_eV": null}], "formation_energy_with_fermi_level_at_valence_band_top_eV": {"+1": null, "0": 1.55, "-1": 1.59}, "formation_energy_with_fermi_level_in_mid_gap_eV": 0.63, "growth_for_these_energies": {"favours_the_defect": "most", "chemical_potentials_from_elements_at_0_K_eV": {"Li": -2.47, "Mg": -4.85}, "in_equilibrium_with": ["the phases into which the crystal would decompose, in its place", "O₂ gas at 1000 K and 1 bar", "solid MgO from the Materials Project", "solid ZnO from the Materials Project", "solid Li₁₀Zn₄O₉ from the Materials Project"]}}, "ground_state": {"method": "r²SCAN", "program": "our DFT code", "energy_above_hull_meV_per_atom": 77, "magnetic_order": "none"}, "notes_on_the_results": {"notes": ["Aligned by the mean electrostatic potential, HSE06's valence-band top lies 0.81 eV below r²SCAN's, and its conduction-band bottom 0.15 eV above r²SCAN's, whose gap is 0.96 eV with the supercell's settings. Unless it is said below, a deep level stays put while those edges move, so its depth changes by that edge's shift.", "The formation energies and levels are from single points in our DFT code with r²SCAN, at the same k-point, on the structures that VASP relaxed: the perfect cell's and the defect's at charges of +1 and −1. The elements' energies are our DFT code's too, as the chemical potentials are. The structures, the spins, the orbitals that decide which states count and the band masses are VASP's. So are r²SCAN's own gap and band edges above.", "At a charge of −1, it has 6 O at 2.21 to 2.26 Å, where Mg had 6 O at 2.15 Å. At a charge of +1, it has 5 O at 2.00 to 2.17 Å, where Mg had 6 O at 2.15 Å (of which 1 O is now 2.52 Å away), and lies 0.3 Å off the site, and two O have formed a bond of 1.56 Å.", "These energies put the crystal 77 meV per atom above its competing phases of other formulas, so it is taken as level with them, which narrows the chemical potentials' range or fixes them.", "O₂ is taken as no richer than at 1000 K and 1 bar, and all else is at 0 K. With the Fermi level less than 0.34 eV below the conduction-band bottom its energy is below zero, so it would form until it had pushed the Fermi level back. No growth is in equilibrium with so unstable a crystal. Its own atoms' chemical potentials are on average 0.08 eV higher than those that are used, and one element's may be many times that, which would shift the formation energies, but not the levels.", "With two or more holes, this defect may have a lower structure than the search found, since two O atoms can then bond, and not every pair was tried. So the values that this is likeliest to change aren't given, and the others are for the structures that were found."]}, "run_times": {"this_property": ["Our DFT code, r²SCAN single point, 4 runs: from 14 s (16 atoms, 4×4×4 k-mesh) to 43 s (96 atoms, 1 k-point) on 4 vCPUs (Intel Xeon), summing to 2.2 min.", "Our DFT code, HSE06 single point with band energies, 2 runs (16 atoms, 75 k-points): 45 s (bands at 3 k-points) and 59 s (bands at 1 k-point) on 16 vCPUs (AMD EPYC).", "Our DFT code, r²SCAN single point with band energies (16 atoms, 5×5×5 k-mesh, bands at 4 k-points): 6 s on 16 vCPUs (AMD EPYC).", "Our DFT code, r²SCAN DFPT Γ-point phonons, permittivity and Born charges with their ground state (16 atoms, 5×5×5 k-mesh, 7×7×7 k-mesh for the density and further k-points of its own for the field's response): 96 s on 16 vCPUs (AMD EPYC).", "pydefect, finite-size charge corrections, 12 runs: 1 to 2 s each on 4 vCPUs, summing to 20 s.", "Its runs, timed or not, include those on the perfect crystal, and any on an element, but not those behind its hull of competing phases."]}}